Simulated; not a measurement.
{"formula": "La2Cu3Ge5", "space_group": "Ibam", "property": "electric field gradients and quadrupole couplings", "method": {"name": "r²SCAN", "program": "dft", "known_error": "In our tests on 74 crystals, 83 quadrupole couplings of various elements lay typically 10% from the measured ones, and within 25% four times in five, though small ones can be far off."}, "caution": "Some of these results are doubtful; see the notes after them.", "structure": {"cell": {"a": 9.868, "b": 12.331, "c": 6.171}, "sites": [["La", "8j", 0.245, 0.3755, 0], ["Cu", "4a", 0, 0, 0.25], ["Cu", "8j", 0.1181, 0.631, 0], ["Ge", "4b", 0.5, 0, 0.25], ["Ge", "8g", 0, 0.244, 0.25], ["Ge", "8j", 0.1396, 0.1115, 0]], "relaxed_in": "r²SCAN", "starting_structure": "a calculated one from the Alexandria database"}, "values": {"sites": null}, "ground_state": {"method": "r²SCAN", "program": "dft", "energy_above_hull_meV_per_atom": 64, "magnetic_order": "none"}, "notes_on_the_results": {"notes": ["The gradients are for atoms at rest. Vzz is the tensor's principal value of largest size, in 10²¹ V/m², and η its asymmetry. C_Q is the size of eQVzz/h, for ⁶³Cu, which has spin 3/2 and Q = −220 mb (Stone, IAEA, INDC(NDS)-0833, 2021). A site's number counts its element's sites in the structure's order. None is given as a value, since a gradient at Cu didn't settle.", "At Cu1, Vzz = −2.11 along a and η = 0.57, so ⁶³Cu has C_Q = 11.2 MHz and its NQR line at 5.91 MHz. A coarser mesh of k-points changes it by 7%.", "The gradient at Cu2 didn't settle, since its Vzz of about −0.51 changes by 0.14 on a coarser mesh of k-points.", "By Löwdin's projections, Cu1's d orbitals hold 9.70 electrons, and dxy + dx²−y² − (dxz + dyz)/2 − dz² is +0.02, with z along the axis of Vzz. These counts move charge from anions to cations, so they compare only between sites with like neighbours, and to about 0.03 electron. A positive imbalance makes Vzz more positive, but uneven p orbitals, which aren't counted, often outweigh it.", "Vzz at other sites: La +2.59, Ge1 −11.8, Ge2 −11.2, Ge3 −6.86.", "At another element's site that isn't called unsure, a coarser mesh of k-points may change the gradient by up to a quarter, or by 0.04 × 10²¹ V/m² where it is small."]}, "run_times": {"this_property": ["r²SCAN single point with electric field gradients, 2 runs (20 atoms): 34 s (256 k-points) and 68 s (576 k-points) on 16 vCPUs (Intel Xeon).", "r²SCAN single point (20 atoms, 256 k-points): 21 s on 16 vCPUs (AMD EPYC).", "Together these used 33 vCPU-minutes."]}}